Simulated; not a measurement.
{"formula": "CuScS2", "space_group": "P3m1", "property": "Seebeck coefficient against doping and temperature", "of": {"carriers": "electrons"}, "method": {"name": "Boltzmann equation at a constant relaxation time, on HSE06's bands with spin–orbit coupling, as our own script fitted them to its levels and r²SCAN's", "program": "The DFT code and BoltzTraP2 26.3.1"}, "notes": ["BoltzTraP2 interpolated the bands from 277 k-points that symmetry leaves distinct, and misses further points near the edges by about 2 meV.", "Each mass is that of one parabolic band with as many electrons and the same conductivity or Seebeck coefficient.", "The values without an axis are for grains of all orientations side by side.", "While one sign of carrier conducts, the coefficient depends on how the relaxation time changes with energy, and not on its length. The second set of values has scattering in proportion to the density of states, which in doped crystals missed measurements by more, nearly always falling short, and sometimes had the wrong sign.", "Doping only moves the Fermi level in the static crystal's bands, which is crude at 10²¹ per cm³. Phonon drag and polarons are left out, and whether the crystal can be so doped or so heated isn't calculated.", "The remaining notes are on the crystal's structure and ground state.", "r²SCAN puts Cu's and Ag's filled d levels too high, so such a compound's gap is typically 0.6 to 1.1 eV too narrow, and can close."], "caution": "Some of these results are doubtful; see the notes after them.", "structure": {"cell": {"a": 3.735, "c": 5.997}, "sites": [["Cu", "1a", 0, 0, 0], ["Sc", "1b", "1/3", "2/3", 0.3989], ["S", "1a", 0, 0, 0.6232], ["S", "1c", "2/3", "1/3", 0.1401]], "relaxed_in": "r²SCAN", "starting_structure": "a measured one from the Crystallography Open Database"}, "values": {"net_doping_per_cm3": [1e+18, 1e+19, 1e+20, 1e+21], "seebeck_coefficient_microvolt_per_K": {"300 K": [-590, -393, -204, -69], "600 K": [-689, -492, -297, -132], "900 K": [-752, -554, -358, -179]}, "seebeck_coefficient_with_scattering_by_density_of_states_microvolt_per_K": {"300 K": [-536, -339, -155, -29], "600 K": [-626, -428, -234, -73], "900 K": [-682, -484, -289, -116]}, "seebeck_coefficient_by_axis_microvolt_per_K": {"a": {"300 K": [-594, -396, -207, -73], "600 K": [-696, -499, -304, -140], "900 K": [-761, -563, -367, -187]}, "c": {"300 K": [-579, -381, -191, -48], "600 K": [-660, -462, -266, -90], "900 K": [-705, -507, -310, -123]}}, "conductivity_over_relaxation_time_1e18_per_ohm_m_s": {"300 K": [0.034, 0.34, 3.4, 30], "600 K": [0.032, 0.32, 3.1, 28], "900 K": [0.029, 0.29, 2.9, 27]}, "conductivity_over_relaxation_time_by_axis_1e18_per_ohm_m_s": {"a": {"300 K": [0.04, 0.4, 4.0, 37], "600 K": [0.038, 0.38, 3.8, 36], "900 K": [0.036, 0.36, 3.6, 35]}, "c": {"300 K": [0.023, 0.23, 2.2, 16], "600 K": [0.018, 0.18, 1.8, 13], "900 K": [0.014, 0.14, 1.4, 11]}}, "undoped_seebeck_coefficient_microvolt_per_K": {"900 K": 73}, "undoped_seebeck_coefficient_with_scattering_by_density_of_states_microvolt_per_K": {"900 K": 307}, "undoped_seebeck_coefficient_by_axis_microvolt_per_K": {"a": {"900 K": -192}, "c": {"900 K": 632}}, "undoped_conductivity_over_relaxation_time_1e18_per_ohm_m_s": {"900 K": 0.00013}, "undoped_conductivity_over_relaxation_time_by_axis_1e18_per_ohm_m_s": {"a": {"900 K": 0.00013}, "c": {"900 K": 0.00012}}, "undoped_carriers_of_each_sign_per_cm3": {"900 K": 2100000000000000.0}, "fermi_level_above_the_conduction_band_bottom_eV": {"300 K": [-0.11, -0.05, 0.02, 0.15], "600 K": [-0.28, -0.16, -0.04, 0.13], "900 K": [-0.48, -0.3, -0.12, 0.1]}, "conductivity_mass_in_electron_masses": {"300 K": [0.82, 0.82, 0.83, 0.94], "600 K": [0.89, 0.89, 0.9, 0.99], "900 K": [0.97, 0.97, 0.98, 1.0]}, "seebeck_mass_in_electron_masses": {"300 K": [2.1, 2.1, 2.1, 2.4], "600 K": [2.3, 2.3, 2.3, 2.6], "900 K": [2.5, 2.5, 2.5, 2.7]}, "highest_power_factor_over_relaxation_time_1e10_W_per_m_K2_s": {"300 K": 16, "600 K": 50, "900 K": 86}, "doping_at_that_power_factor_per_cm3": {"300 K": 3e+20, "600 K": 1e+21, "900 K": 1e+21}, "seebeck_coefficient_at_that_power_factor_microvolt_per_K": {"300 K": -133, "600 K": -132, "900 K": -179}, "gap_of_these_bands_eV": 1.89}, "ground_state": {"method": "r²SCAN", "program": "dft", "energy_above_hull_meV_per_atom": 0, "magnetic_order": "none"}, "notes_on_the_results": {"notes": ["The bands are r²SCAN's, corrected by a fit to HSE06's own levels at 86 k-points. Near the edges the fit misses a point that is left out of it by about 10 meV, on average.", "The bands have a gap of 1.89 eV, against a gap of 1.07 eV in r²SCAN with spin–orbit coupling.", "Within 0.3 eV of their bottom, the conduction bands have minima at L (3 valleys). Valleys with a barrier of under 15 meV between them count as one.", "The undoped values hang on the gap, and the coefficient above all on the assumption that electrons and holes have the same relaxation time. At 900 K they hold only for a perfect crystal, since a real one's defects can outnumber so few carriers. At 900 K the coefficient can be tens of μV/K off, since the sums count no state over 18 kT from the Fermi level. At 300 and 600 K the gap is too wide for the sums to give them.", "The highest power factor is sought among the dopings of 10¹⁷ to 10²¹ per cm³ that give the coefficient the carriers' own sign, and leave the Fermi level within 0.5 eV of the gap. At 600 and 900 K it is still rising at one of those limits."], "on_the_method": {"known_error": "In our only tests with gaps over 1 eV in r²SCAN, on three oxides and TiCoSb, whose gaps reach 2.2 eV, it fell short of all 14 measured coefficients, typically by a third."}}, "run_times": {"this_property": ["r²SCAN+SOC single point with band energies, 5 runs (4 atoms, 144 k-points): from 10 s (bands at 8 k-points) to 21 s (bands at 80 k-points) on 4 vCPUs (AMD EPYC), summing to 71 s.", "r²SCAN+SOC single point with band energies (4 atoms, 144 k-points, bands at 158 k-points): 12 s on 16 vCPUs (AMD EPYC).", "Gaussian-process model of a hybrid's correction to the bands, 4 runs: 1 to 2 s each on 4 vCPUs (AMD EPYC), summing to 7 s.", "HSE06+SOC single point with band energies, 3 runs (4 atoms, 144 k-points, light settings): from 77 s (bands at 19 k-points) to 86 s (bands at 24 k-points) on 16 vCPUs (AMD EPYC), summing to 4.1 min.", "BoltzTraP2, band interpolation and Boltzmann transport (4 atoms, 12 bands, 277 irreducible k-points): 12 s on 4 vCPUs (AMD EPYC).", "BoltzTraP2, band interpolation and search for valleys (4 atoms, 12 bands, 277 irreducible k-points): 7 s on 4 vCPUs (AMD EPYC).", "Together these used 76 vCPU-minutes."]}}